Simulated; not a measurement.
{"formula": "BiZn2VO6", "space_group": "P-1", "property": "point defect", "of": {"defect": "Bi vacancy"}, "method": {"name": "HSE06 supercell at one k-point, with the atoms held where r²SCAN left them after a search in PBEsol, and corrected for its size", "program": "VASP 6.6.1, with our DFT code for the band gap and the permittivities, and pydefect 0.10.1 for the correction", "known_error": "This sort of defect wasn't checked systematically, but donors' levels deeper than 0.1 eV were 0.3 eV from measured ones on average, and anion vacancies' 0.5 eV; it binds localised holes less deeply than our study in r²SCAN, by up to 2 eV in the widest gaps."}, "notes": ["Charges from +3 to −3 were calculated, in a supercell of 80 atoms whose images lie 10.5 Å apart. There, at one mean-value k-point, away from Γ, VASP relaxed 48 defect structures with PBEsol, and then, with r²SCAN, the best at each charge that the defect held. A relaxation stops, often at its first step in the second functional, once it is predicted to gain under 4 meV more in the first or 8 meV in the second, and that gain is counted. One that runs out of steps may have up to 50 meV left. The size correction (after Kumagai and Oba) uses a static permittivity of 12.7 to 18.4 by axis."], "caution": "Some of these results are doubtful; see the notes after them.", "values": {"stable_charges": null, "transition_levels": null}, "structure": {"cell": {"a": 5.725, "b": 6.863, "c": 6.897, "alpha": 80.32, "beta": 79.11, "gamma": 80.56}, "sites": [["Bi", "2i", 0.2157, 0.2963, 0.2147], ["Zn", "2i", 0.2762, 0.9082, 0.5885], ["Zn", "2i", 0.2792, 0.3876, 0.6719], ["V", "2i", 0.2284, 0.8052, 0.1148], ["O", "2i", 0.009, 0.3131, 0.8941], ["O", "2i", 0.135, 0.6605, 0.6209], ["O", "2i", 0.1393, 0.9848, 0.279], ["O", "2i", 0.3373, 0.9058, 0.8823], ["O", "2i", 0.3581, 0.1904, 0.494], ["O", "2i", 0.4448, 0.6222, 0.1944]], "relaxed_in": "r²SCAN", "starting_structure": "a calculated one from the Materials Project"}, "ground_state": {"method": "r²SCAN", "program": "our DFT code", "energy_above_hull_meV_per_atom": 3, "magnetic_order": "none"}, "notes_on_the_results": {"notes": ["VASP then ran HSE06 on six of the defect's structures and on the perfect cell, with the atoms held. Those are the states that were stable in r²SCAN or might become so, and the hybrid hasn't tested any other charge. The valence-band top is the perfect cell's highest level, moved by r²SCAN's step from its k-point to the true top, and the gap of 4.0 eV is HSE06's by our DFT code. These values leave out spin–orbit coupling, which narrows the ground state's gap by 0.03 eV.", "Its levels in HSE06 aren't settled, since not every run finished soundly.", "Counting from the valence-band top, the study from r²SCAN's energies, in the same gap, has (+1/0) at 1.40 eV; (0/−2) unsettled at 1.48 eV; (−2/−3) at 2.05 eV. That study's energy at a charge of −2 isn't plain r²SCAN's, whose self-interaction tends to spread a carrier. The trapped hole's energy is taken from its orbital, as calculated in the same structure without that carrier.", "These further numbers aren't settled. By HSE06's own states, at +1, 0, −1, −2 and −3, (+1/0) lies 1.65 eV above the valence-band top, (0/−2) lies 1.85 eV above the valence-band top and (−2/−3) lies 1.98 eV below the conduction-band bottom.", "The remaining notes are on the crystal's structure and ground state.", "Without spin–orbit coupling, a wide gap in r²SCAN of an oxide of Bi is typically within about 10% of the measured edge of absorption."]}, "run_times": {"this_property": ["Our DFT code, r²SCAN single point (20 atoms, 36 k-points): 10 s on 4 vCPUs (Intel Xeon Platinum 8488C).", "Our DFT code, HSE06 single point with band energies (20 atoms, 30 k-points, bands at 5 k-points): 3.4 min on 16 vCPUs (Intel Xeon).", "Our DFT code, r²SCAN single point with band energies (20 atoms, 80 k-points, bands at 4 k-points): 7 s on 16 vCPUs (Intel Xeon).", "Our DFT code, r²SCAN DFPT Γ-point phonons, permittivity and Born charges with their ground state (20 atoms, 36 k-points, further k-points of its own for the field's response): 37 s on 16 vCPUs (AMD EPYC).", "pydefect, finite-size charge corrections, 65 runs: 1 to 4 s each on 4 vCPUs, summing to 2.2 min.", "Its runs, timed or not, include those on the perfect crystal, and the semilocal search for the defect's structures."]}}